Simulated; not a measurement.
{"formula": "Hf2ON2", "space_group": "P1", "property": "point defect", "of": {"defect": "N vacancy", "site": ["N", "1a", 0.7433, 0.4907, 0.9544]}, "method": {"name": "DD-RSH-CAM supercell at one k-point, with the atoms held where r²SCAN left them after a search in PBEsol, and corrected for its size", "program": "VASP 6.6.1, with our DFT code for the band gap and the permittivities, and pydefect 0.10.1 for the correction", "known_error": "Seven anion vacancies' levels were 0.2 eV from measured ones on average."}, "notes": ["Charges from +3 to −1 were calculated, in a supercell of 80 atoms whose images lie 10.0 Å apart. There, at one mean-value k-point, away from Γ, VASP relaxed 13 defect structures with PBEsol, and then, with r²SCAN, the best at each charge that the defect held. A relaxation stops, often at its first step in the second functional, once it is predicted to gain under 4 meV more in the first or 8 meV in the second, and that gain is counted. One that runs out of steps may have up to 50 meV left. The size correction (after Kumagai and Oba) uses a static permittivity of 24 to 26 by axis. Of three sites it is on the one that is lowest at a charge of +3, by 0.25 and 0.33 eV in PBEsol. Its other charges were started only there, and on another site its levels may differ. Of the 16 sites that N has, only three were calculated.", "The remaining notes are on the crystal's structure and ground state.", "The gap in r²SCAN is typically 20 to 30% too narrow, by our tests."], "caution": "Some of these results are doubtful; see the notes after them.", "structure": {"cell": {"a": 8.684, "b": 8.703, "c": 8.708, "alpha": 109.33, "beta": 109.51, "gamma": 109.39}, "sites": [["Hf", "1a", 0, 0, 0], ["Hf", "1a", 0.0101, 0.5, 0.5016], ["Hf", "1a", 0.036, 0.2511, 0.7815], ["Hf", "1a", 0.2265, 0.4716, 0.2614], ["Hf", "1a", 0.2621, 0.2144, 0.4668], ["Hf", "1a", 0.2725, 0.7152, 0.9689], ["Hf", "1a", 0.3003, 0.0375, 0.7523], ["Hf", "1a", 0.4831, 0.7432, 0.7117], ["Hf", "1a", 0.5101, 0.001, 0.4894], ["Hf", "1a", 0.5303, 0.5073, 0.0077], ["Hf", "1a", 0.5488, 0.2533, 0.2856], ["Hf", "1a", 0.7275, 0.9585, 0.2493], ["Hf", "1a", 0.7551, 0.7825, 0.5299], ["Hf", "1a", 0.7696, 0.2968, 0.0369], ["Hf", "1a", 0.7929, 0.5306, 0.7409], ["Hf", "1a", 0.9803, 0.7546, 0.2206], ["O", "1a", 0.0552, 0.9895, 0.766], ["O", "1a", 0.0639, 0.7807, 0.0134], ["O", "1a", 0.2375, 0.7772, 0.7392], ["O", "1a", 0.2675, 0.2704, 0.7287], ["O", "1a", 0.2849, 0.238, 0.2262], ["O", "1a", 0.2885, 0.5127, 0.0482], ["O", "1a", 0.5558, 0.0291, 0.7769], ["O", "1a", 0.7884, 0.2304, 0.2672], ["N", "1a", 0.0089, 0.4627, 0.7349], ["N", "1a", 0.024, 0.5448, 0.2754], ["N", "1a", 0.2409, 0.9575, 0.475], ["N", "1a", 0.2532, 0.4657, 0.5156], ["N", "1a", 0.4645, 0.9669, 0.2257], ["N", "1a", 0.4765, 0.727, 0.45], ["N", "1a", 0.5003, 0.2602, 0.0321], ["N", "1a", 0.5177, 0.7343, 0.9622], ["N", "1a", 0.5436, 0.2743, 0.5446], ["N", "1a", 0.7433, 0.4907, 0.9544], ["N", "1a", 0.7447, 0.7663, 0.7746], ["N", "1a", 0.7518, 0.7271, 0.2706], ["N", "1a", 0.7752, 0.5336, 0.4843], ["N", "1a", 0.7886, 0.047, 0.5361], ["N", "1a", 0.9653, 0.2254, 0.984], ["N", "1a", 0.9786, 0.0157, 0.2351]], "relaxed_in": "r²SCAN", "starting_structure": "a calculated one from the Materials Project"}, "values": {"host_band_gap_eV": 3.54, "stable_charges": [3, 2, 1, 0, -1], "transition_levels": [{"charges": "+3/+2", "above_valence_band_eV": 1.82, "below_conduction_band_eV": 1.72}, {"charges": "+2/+1", "above_valence_band_eV": 2.21, "below_conduction_band_eV": 1.33}, {"charges": "+1/0", "above_valence_band_eV": 3.26, "below_conduction_band_eV": 0.27}, {"charges": "0/-1", "above_valence_band_eV": 3.51, "below_conduction_band_eV": 0.03}]}, "ground_state": {"method": "r²SCAN", "program": "our DFT code", "energy_above_hull_meV_per_atom": 6, "magnetic_order": "none"}, "notes_on_the_results": {"notes": ["VASP then ran DD-RSH-CAM on five of the defect's structures and on the perfect cell, with the atoms held. Those are the states that were stable in r²SCAN or might become so, and the hybrid hasn't tested any other charge. The valence-band top is the perfect cell's highest level, moved by r²SCAN's step from its k-point to the true top, and the gap of 3.5 eV is DD-RSH-CAM's by our DFT code. These values leave out spin–orbit coupling, which hardly changes the ground state's gap. DD-RSH-CAM's share of exact exchange falls from 100% at short range to 15% at long range, which is the inverse of the crystal's electronic permittivity, and is half way between at 0.3 Å. Where a band edge is made of d levels whose shell isn't full, DD-RSH-CAM's gap can be far too wide: by 1 to 3 eV in the monoxides from MnO to NiO (Liu et al., 2020, J. Phys.: Condens. Matter 32, 015502). In our tests it is 0.7 eV too wide in TiO₂, whose shell is empty, and in LiCoO₂, whose cobalt has no moment, it is 6.5 eV where HSE06 gives 4.2.", "As the Fermi level rises through the gap, the defect's charge goes from +3 to +2, then +1, then 0, then −1. (+3/+2) lies 1.82 eV above the valence-band top and 1.72 eV below the conduction-band bottom. (+2/+1) lies 2.21 eV above the valence-band top and 1.33 eV below the conduction-band bottom. (+1/0) lies 3.26 eV above the valence-band top and 0.27 eV below the conduction-band bottom. (0/−1) lies 3.51 eV above the valence-band top and 0.03 eV below the conduction-band bottom.", "Counting from the valence-band top, the study from r²SCAN's energies, in HSE06's gap of 3.2 eV, has (+3/+2) at 1.48 eV; (+2/+1) at 1.94 eV; (+1/0) at 2.96 eV. That puts (+3/+2) 1.68 eV, (+2/+1) 1.22 eV and (+1/0) 0.20 eV below HSE06's conduction-band bottom.", "At a charge of +3, its 4 nearest Hf (at first 2.09 to 2.24 Å away) move about 0.25 Å outwards. At a charge of +2, with one unpaired electron and 50% of the atoms' spin on three Hf, its 4 nearest Hf (at first 2.09 to 2.24 Å away) move about 0.15 Å outwards. At a charge of +1, its 4 nearest Hf (at first 2.09 to 2.24 Å away) move about 0.1 Å outwards. At a charge of 0, with one unpaired electron and 48% of the atoms' spin on two Hf, its 4 nearest Hf (at first 2.09 to 2.24 Å away) move about 0.05 Å outwards. At a charge of −1, its 4 nearest Hf (at first 2.09 to 2.24 Å away) move by under 0.05 Å on average.", "The level (0/−1) lies so near the conduction-band bottom that the charge −1 may not be stable.", "The remaining notes are on the crystal's structure and ground state.", "The crystal lies 6 meV per atom above another structure of this formula, one from the Materials Project in space group P1 too but with its atoms arranged differently."]}, "run_times": {"this_property": ["Our DFT code, r²SCAN DFPT permittivity and Born charges with their ground state (40 atoms, 3×3×3 k-mesh, further k-points of its own for the field's response): 2.6 min on 16 vCPUs (Intel Xeon).", "Our DFT code, RPA@r²SCAN dielectric matrix at one q-point with its ground state (40 atoms, 1 k-point, 2,118 empty bands, 100 eV screening cutoff): 86 s on 16 vCPUs (Intel Xeon).", "Our DFT code, DD-RSH-CAM single point (40 atoms, 3×3×3 k-mesh): 14 min on 32 vCPUs (Intel Xeon).", "Our DFT code, DD-RSH-CAM's screened stand-in single point with band energies (40 atoms, 3×3×3 k-mesh, bands at 3 k-points): 17 min on 32 vCPUs (Intel Xeon).", "Our DFT code, r²SCAN single point (40 atoms, 3×3×3 k-mesh): 17 s on 16 vCPUs (AMD EPYC).", "Our DFT code, HSE06 single point with band energies (40 atoms, 3×3×3 k-mesh, bands at 3 k-points): 11 min on 32 vCPUs (Intel Xeon).", "Our DFT code, r²SCAN single point with band energies (40 atoms, 48 k-points, bands at 4 k-points): 1.7 min on 16 vCPUs (Intel Xeon).", "Our DFT code, r²SCAN DFPT Γ-point phonons, permittivity and Born charges with their ground state (40 atoms, 3×3×3 k-mesh, further k-points of its own for the field's response): 9.5 min on 16 vCPUs (AMD EPYC).", "pydefect, finite-size charge corrections, 19 runs: 2 to 3 s each on 4 vCPUs, summing to 45 s.", "Its runs, timed or not, include those on the perfect crystal, and the semilocal search for the defect's structures."]}}